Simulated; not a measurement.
{"film": "amorphous In–Hf–Zn oxide (In:Hf:Zn = 3:1:2)", "defect": "one H in an oxygen vacancy", "series": "Single H atoms in oxygen vacancies in amorphous In–Hf–Zn oxide (In:Hf:Zn = 3:1:2), from site to site", "method": "Plane-wave PAW DFT in our DFT code, at the one k-point (¼, ¼, ¼) and at the film's own fixed lattice. r²SCAN found the structures, with the middle of a smooth cutoff at 330 eV in the searches and then at 540 eV. HSE06, DD-PBE0 and HISS are single points at those structures, at 510 eV. DD-PBE0 has 1/ε∞ = 0.251 of exact exchange, by the film's calculated ε∞, and HISS is a double range-separated hybrid. An even number of electrons was relaxed without spin, and then tested for a lower magnetic state in r²SCAN, but in the hybrids only at saddles with a narrow gap. \"HSE06, relaxed\" is no single point, but has each structure converged again in HSE06. At each charge DFT relaxed starting structures about the site, and for a full shell that stayed there a learned potential proposed more. The lowest form at the site was taken, which needn't be the lowest in the cell. Where hops were searched, it then settled, step by step, into any lower minimum that it reaches with its electrons kept, either over less than 0.2 eV or, if that minimum is no hop away, by a way no higher than its lowest hop. Values are for the settled form unless they say otherwise. Only forms with the H on metal were searched, and a hydroxyl beside trapped electrons may lie lower, as one did by 1.1 eV in r²SCAN in a cell of amorphous SnO₂. Further electrons count as the defect's if a metal within 4.2 Å of the H has a good share of them, so their trap may be a new bond beside it. Some starts at −1 moved metals, an O or the H by 1 to 3 Å to make room for one, and how fast such a form arises is unknown. The learned potential followed up only the first round of those starts, and only where that gave a new or lower form. A formation energy has the Fermi level at the conduction edge, counts O from ½O₂ and H from ½H₂ at rest, and has Kumagai and Oba's correction for a charge's images. A level (q/q′) is the Fermi level at which those charges tie. Levels are counted from the same method's conduction edge in the perfect cell, with its atoms at rest, so a negative one is in the gap and a positive one in the band. That edge is at Γ, from a 2×2×2 mesh. Electrons that spread over more than a quarter of the atoms are the band's, and give no value. Atoms' shares and charges, lengths and harmonic wavenumbers are r²SCAN's. A free energy adds the ideal gas and three modes for each atom that comes or goes, and no other change in the film's vibrations or edges. To see whether the glass itself had relaxed, each full shell's form was undone, with any missing O put back in the best of up to 25 holes. A form one hop away wasn't, and may include such a gain. It's the end of one of the lowest few hops, and others may end lower. A metal counts as bonded to O and to H within 2.65 and 2.45 Å for In, 2.75 and 2.45 Å for Hf and 2.5 and 2.25 Å for Zn. A bond to O is broken or made if it passes that by 0.15 Å on both sides. Coordinates are in Å from the O, the vacant site, the H or the middle of two H.", "film's_making": "The film is modelled by 6 cubic and periodic cells of 145 atoms, with no surface and no hydrogen of their own. They're fully oxidised (In at +3, Hf at +4, Zn at +2), so no cation dopes them, and they have no carriers. A learned potential cooled each from a melt, at 30 K/ps from 1,900 to 700 K, at no pressure. Its cations began mixed at random, and cells so small can't show whether they would separate. 1 more of this film's cells was dropped for beginning to crystallise. r²SCAN relaxed the cells to zero pressure, though a cube keeps a shear stress, mostly of 1 to 2 GPa, and aged them: it put a vacancy (neutral, and +2) or a proton at each O, or a hydride beside each metal atom, relaxed, undid that and relaxed again, and kept forms that were over 0.04 eV lower with no O–O or metal–metal bond. A wider search can still find lower ones. A sputtered or ALD film isn't made so, and its structure may differ.", "known_errors": "A random sample of defects was repeated, across some tens of amorphous oxides of In or Sn with various other cations. At the same structures, 34 r²SCAN levels differed in VASP by 0.03 eV, and 70 formation energies by 0.05 (root mean squares; 2 and 4% of the gap). From each method's conduction edge, 136 levels lay on average 0.53 eV higher in r²SCAN than in the RPA with G₀W₀'s edge, and 0.38 higher in HSE06 (20 and 14% of G₀W₀'s gap). DD-PBE0's and HISS's differed from the RPA's by 2 and 4% of it (root mean squares), though their gaps are 19 and 23% wider. None of those was a one-electron level, or that of a hydroxyl's own search. The following tests are of the same methods in amorphous In–Ga–Zn oxides, and not in this film. At 34 sites r²SCAN's search was repeated with twice the effort and another seed. Of their 60 forms, 49 kept their energy within 0.05 eV. Seven came out lower, by up to 0.4 eV (about 30% of r²SCAN's gap), and four higher, by up to 0.75. Forms in five compositions were relaxed again in cells eight times as large, in r²SCAN at the lower cutoff and with no new search. Some bare vacancies then gave their electrons to the band, and fell by 0.4 to 1.5 eV (30% of r²SCAN's gap or more), so the small cell can hold forms that a film wouldn't. They were all three neutral ones whose filled level lay within 0.3 eV of the conduction edge, three of 13 from there to 0.7, and seven of nine at +1 within 0.6, but none of 13 deeper forms. With electrons kept at the defect, 39 levels moved by 0.05 eV (root mean square; 4% of that gap), and 81 formation energies by 0.06, but 20 others, in which more than five atoms move over 0.5 Å, by 0.18 (15%). Those tests were made before starts that rearrange the film were added at −1. With about twice the starts, that form's energy then stayed within 0.05 eV at 11 of 16 sites, fell at two, by up to 0.7 eV (about half of r²SCAN's gap), and rose at three, by up to 0.5. In cells eight times as large, 20 forms with two electrons trapped beside one H were relaxed again too. Five of the nine whose filled level lay over r²SCAN's conduction edge or within 0.3 eV of it gave them to the band, but none of 11 deeper ones. With their electrons kept, their levels moved by 0.05 eV (root mean square; 3% of r²SCAN's gap).", "lab_check": "Nothing that this method gives for defects in this film has been checked against measurements. Against six measured amorphous oxides with Sn or Mg, HSE06's gaps were on average 31% too narrow, and HISS's and DD-PBE0's 12 and 15% off (root mean squares). What follows is of the same method in oxides of In, Ga and Zn alone. We found no measured thermodynamic level or formation energy of this defect in an amorphous film, so those and their trends with composition are unchecked. In crystalline ZnO, r²SCAN makes H on an O site a shallow donor, as is observed. Five of hydrogen's harmonic wavenumbers in crystalline ZnO and In₂O₃ were 5.3% from measured ones in r²SCAN (root mean square, with the stretches' anharmonicity taken out), which just misses our bar of 5%. This defect's two were 8% low and 5% high. HSE06's gap of amorphous InGaZnO₄ is 21% under measured ones, and DD-PBE0's and HISS's are 8 to 9% over.", "cell": {"atoms": "In30 Hf10 Zn20 O85", "side_Å": 12.29, "film's_density_g/cm³": 7.16}, "site": "cell 3, site 78 (In3), an O that was chosen at random, apart from its cell's others, but its defect then led to a lower form of the cell, in which it needn't be a typical one", "that_O_in_the_perfect_film": {"its_metals_(and_how_many_O_each_has)": "In at 1.99 Å (4 O), In at 2.11 Å (6 O), In at 2.21 Å (6 O)", "Bader_charge_e": -1.27, "electron's_potential_energy_over_the_mean_at_O_eV": 0.19, "atoms_within_3.5_Å_xyz": "O 0.00 0.00 0.00; In 1.71 -0.99 0.22; In -1.99 -0.67 -0.18; In 0.03 2.19 -0.34; O -2.13 1.68 -0.24; O 0.14 1.67 -2.43; O -1.29 -2.77 -0.55; Zn -0.38 -0.16 -3.09; O 2.15 2.31 -0.30; O 0.18 2.72 1.69; O -2.19 -0.24 -2.39; O -2.41 -1.35 1.80; Zn -0.52 1.53 2.89; O 3.38 -0.15 -0.77"}, "cell's_gap_eV": {"r²SCAN": 1.66, "HSE06": 2.7, "DD-PBE0": 3.41, "HISS": 3.6, "HSE06, relaxed": 2.7}, "calculated_static_permittivity_in_the_correction": 17.2, "charges": [{"charge": "+1", "starting_structures": "30", "hydrogen_is": "H on metal", "hydrogen": [{"nearest_O_Å": 2.825, "its_metals": "In at 1.74 Å (3 O), In at 2.31 Å (5 O)", "Bader_charge_e": -0.39}], "from_the_chosen_site_Å": 0.33, "film's_change": {"furthest_move": "In by 0.24 Å"}, "atoms_within_3.5_Å_xyz": "H 0.00 0.00 0.00; In 1.58 -0.67 0.30; In -2.27 -0.41 -0.11; In -0.09 2.71 -0.33; O -2.13 1.85 -0.11; O -1.47 -2.40 -0.51; O -0.03 1.92 -2.29; Zn -0.54 0.10 -3.06; O 2.00 2.56 -0.18; O -2.33 0.04 -2.28; O -2.50 -1.04 1.87; O 3.26 0.14 -0.68; O 1.95 -2.71 0.47; O 2.65 -0.46 2.07; O 0.00 3.01 1.74", "H's_wavenumbers_cm⁻¹": [1660, 588, 436], "formation_energy_eV": {"r²SCAN": 2.99, "HSE06": 2.97, "DD-PBE0": 3.3, "HISS": 3.55, "HSE06, relaxed": 3.0}, "of_which_the_images'_correction_in_r²SCAN_eV": 0.1, "a_lower_form_one_hop_away": {"hop": "the O about the H rearrange", "barrier_in_r²SCAN_eV": 0.42, "formation_energy_eV": {"r²SCAN": 2.66, "HSE06": 2.71, "DD-PBE0": 3.04, "HISS": 3.44, "HSE06, relaxed": 2.74}}, "to_add_for_a_free_energy_eV": {"note": "Those two gases can't be in equilibrium together. In H₂, water sets a far lower potential for O, which wasn't calculated."}}, {"charge": "0", "starting_structures": "10, of which 7 gave electrons to the conduction band", "hydrogen_is": "H on metal", "hydrogen": [{"nearest_O_Å": 2.826, "its_metals": "Zn at 1.62 Å (3 O), In at 2.18 Å (3 O)", "Bader_charge_e": -0.38}], "trapped_electrons": {"of_the_highest_filled_level": "In with 3 O has 32% (and gains 0.57 e), Zn with 3 O has 7% (and gains 0.15 e)", "closest_of_those_metals": "In–Zn at 3.44 Å, against 4.29 in the perfect film"}, "from_the_chosen_site_Å": 1.73, "film's_change": {"furthest_move": "Zn by 1.71 Å", "move_over_0.5_Å": "2 Zn and 10 O", "bonds_broken": "3 In–O, 1 Hf–O and 5 Zn–O", "bonds_made": "2 In–O, 1 Hf–O and 3 Zn–O"}, "trapped_electrons'_Kohn–Sham_level_eV": {"r²SCAN": -0.5, "HSE06": -1.0, "DD-PBE0": -1.68, "HISS": -1.52, "HSE06, relaxed": -0.95}, "formation_energy_eV": {"r²SCAN": 3.99, "HSE06": 3.76, "DD-PBE0": 3.77, "HISS": 3.96, "HSE06, relaxed": 3.74}}, {"charge": "−1", "starting_structures": "71, of which 30 gave electrons to the conduction band, 7 went to another place or bonding and 4 trapped their charge elsewhere in the film", "hydrogen_is": "H on metal", "hydrogen": [{"nearest_O_Å": 2.539, "its_metals": "Zn at 1.52 Å (3 O)", "Bader_charge_e": -0.37}], "trapped_electrons": {"of_the_highest_filled_level": "In with 3 O has 15% (and gains 0.71 e), In with 4 O has 9% (and gains 0.47 e), Zn with 3 O has 9% (and gains 0.26 e)", "closest_of_those_metals": "In–In at 2.91 Å, against 3.73 in the perfect film"}, "from_the_chosen_site_Å": 2.23, "film's_change": {"furthest_move": "Zn by 1.66 Å", "move_over_0.5_Å": "2 Zn, 11 O and 1 In", "bonds_broken": "4 In–O, 1 Hf–O and 5 Zn–O", "bonds_made": "3 In–O, 1 Hf–O and 3 Zn–O"}, "atoms_within_3.5_Å_xyz": "H 0.00 0.00 0.00; Zn 0.98 1.09 0.39; O -0.73 -1.36 2.02; O 0.74 2.64 -0.96; O -1.93 0.68 -2.14; In -1.35 -1.73 -2.01; In 1.54 -1.92 -1.69; In -0.08 1.63 -2.61; O 2.95 0.97 -0.17; O -2.44 -2.26 -0.26; O 1.56 2.52 1.60; Hf -2.71 -1.33 1.54; O 2.85 -1.83 0.08; O -3.24 0.50 0.90; O -0.91 1.45 3.02", "H's_wavenumbers_cm⁻¹": [1919, 482, 423], "trapped_electrons'_Kohn–Sham_level_eV": {"r²SCAN": -1.06, "HSE06": -1.73, "DD-PBE0": -2.42, "HISS": -2.33, "HSE06, relaxed": -1.74}, "formation_energy_eV": {"r²SCAN": 3.55, "HSE06": 3.13, "DD-PBE0": 2.81, "HISS": 3.04, "HSE06, relaxed": 3.07}, "of_which_the_images'_correction_in_r²SCAN_eV": 0.08, "to_add_for_a_free_energy_eV": {"note": "Those two gases can't be in equilibrium together. In H₂, water sets a far lower potential for O, which wasn't calculated."}}], "level_(+1/−1)_from_the_conduction_edge_eV": {"r²SCAN": 0.28, "HSE06": 0.08, "DD-PBE0": -0.24, "HISS": -0.26, "HSE06, relaxed": 0.04}, "that_level_with_the_lower_forms_one_hop_away_eV": {"r²SCAN": 0.45, "HSE06": 0.21, "DD-PBE0": -0.12, "HISS": -0.2, "HSE06, relaxed": 0.16}, "stable_charge_at_the_conduction_edge,_before_any_hop": {"r²SCAN": "+1", "HSE06": "+1", "DD-PBE0": "−1", "HISS": "−1", "HSE06, relaxed": "+1"}, "those_methods_agree_on_it": false, "notes": ["Adding this defect and undoing it lowered the cell by 0.32 eV in r²SCAN, so the search began again from the lower cell, in which the chosen O may have moved, and all values are counted from that.", "At charge 0, in r²SCAN, the highest filled level lies over the conduction edge or within 0.6 eV of it, so in a larger cell the band may take its electrons.", "At charge −1, the film doesn't go back once the defect is undone, but in r²SCAN stays 0.09 eV over where it began."], "note_on_the_runs": "A run of rough relaxations has up to four, with the time of all and the steps of the longest.", "run_times": ["rough r²SCAN relaxations of a search, in our DFT code, 169 runs (145 atoms): 49 to 2,649 s each on 4 vCPUs (AMD EPYC, Intel Xeon).", "relaxations with a learned potential, and not DFT, 9 runs (145 atoms): 3 to 9 s each on one shared H100.", "r²SCAN relaxation and single point, in our DFT code, 8 runs (145 atoms): 219 to 1,436 s each on 8 vCPUs (AMD EPYC, Intel Xeon).", "single points in HSE06, DD-PBE0, HISS, with the search for lower states, in our DFT code, 4 runs (145 atoms): 42 to 98 s each on one H100.", "HSE06 relaxation and single point, in our DFT code, 4 runs (145 atoms): 27 to 44 s each on one H100.", "r²SCAN force constants by finite differences, in our DFT code, 3 runs (145 atoms): 205 to 766 s each on 8 vCPUs (AMD EPYC, Intel Xeon).", "the molecule O₂ in each method, in our DFT code (2 atoms): 559 s on 8 vCPUs (Intel Xeon).", "the molecule H₂ in each method, in our DFT code (2 atoms): 128 s on 8 vCPUs (AMD EPYC).", "single points in r²SCAN, HSE06, DD-PBE0, HISS, with the search for lower states, in our DFT code (145 atoms): 146 s on one H100.", "single points in HSE06, with the search for lower states, in our DFT code (145 atoms): 34 s on one H100."]}